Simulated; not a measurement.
{"material": "amorphous SiO₂/largely crystalline HfO₂ with an oxide layer of 50% W and 50% Zr", "family": "dipole layers between amorphous silica and largely crystalline hafnia", "design": {"dopant": "W", "codopant": "Zr", "share": 50}, "added_cations_1e14_per_cm2": {"W": 3.63, "Zr": 3.63}, "method": "Learned potentials made this structure. NEP89 quenched the two films, and PET-MAD relaxed them, and then, with every mass set to 25 u, melted the middle of the stack at 5000 K, held it at 3200 K for 4.5 ps, cooled it to 1400 K in 9 ps and then to 100 K, and relaxed it. r²SCAN at 500 eV (PAW, Γ point, dipole correction) then relaxed it for up to 12 steps, towards 0.12 eV/Å. Atoms tagged 0 stayed where the potentials put them, and those tagged 2 moved as one body. The undoped stacks' and crystalline oxides' values were calculated beforehand in the DFT code, with the same PAW files. A threshold shift is the vacuum step of a blank, which is the same stack with a layer of HfO₂, less this stack's.", "check_against_measurements": "This method missed its check: for six elements, differences between mean shifts were 0.32 V off, where 0.25 was allowed and predicting no change gives 0.44. That supports a large change's direction, and not its size. The other quantities are unchecked. No measured shift was compared for W. No measured shift was compared for Zr.", "limits": "There is no silicon channel, gate metal or fixed charge, and the layer was put at the interface by hand. The potentials have no explicit long-range electrostatics. PET-MAD's energies favour large dipoles more than r²SCAN's do, so it probably exaggerates differences between layers. The slab's free faces can set its gap. The melt's height is fixed by an assumed volume for each oxide, which the added thickness mostly repeats.", "note": "This is one small glass. Its step scatters from glass to glass by 0.6 to 1.2 V, depending on the layer, so only the mean of many is a prediction. A state's shares are as the DFT code divides it among the atoms, and another division would give other shares.", "zero_of_the_shifts": "The blank only adds HfO₂ to HfO₂, which should shift nothing, yet its vacuum step lies 0.26 ± 0.05 V from that of the stack with no layer, for an unknown cause. So the zero of these shifts is unsure by about that much, and those from the blank were mostly more negative than the measured ones. This layer's mean shift is negative from the blank and positive from the stack with no layer, so the calculation doesn't show which way it moves a threshold.", "threshold_shift_of_all_cells_V": {"mean": -0.053, "standard_error": 0.065, "cells": 128, "mean_from_the_stack_with_no_layer": 0.211}, "r2SCAN": {"vacuum_step_hafnia_less_silica_eV": -1.678, "slab_gap_eV": 3.268, "highest_filled_state_shares": {"O": 0.94, "Si": 0.0, "Hf": 0.06, "Zr": 0.0, "W": 0.0}, "lowest_empty_state_shares": {"O": 0.39, "Si": 0.01, "Hf": 0.05, "Zr": 0.03, "W": 0.53}, "threshold_shift_V": 0.085, "largest_force_left_eV_per_angstrom": 0.119, "dopants": {"W": {"effective_coordination_number": 4.67, "oxygen_bond_angstrom": 1.842, "share_of_its_oxygens_on_Si": 0.11, "share_of_its_oxygens_on_Hf": 0.58}, "Zr": {"effective_coordination_number": 5.0, "oxygen_bond_angstrom": 2.056, "share_of_its_oxygens_on_Si": 0.5, "share_of_its_oxygens_on_Hf": 0.44}}, "Si_O_Si_bridges": 40, "oxygens_on_one_Si": 16, "O_O_bonds": 0}, "structure_from_the_learned_potentials": {"cell_angstrom": [10.5, 10.5, 30.0], "elements": "O O O Si O O Si O O Si Si Si O O Si Si O Si O Si O Si Si Si O O Si O Si O O O Si Si O O Si O O Si O O Si O O O O O O O O O O Si O Si Si O O Si O O O O O O O O Si O O O O O O O Hf Hf Hf Hf Hf Hf O Hf O Hf O O O O Hf O Hf O O O Hf O O Hf O O O O O O Hf Hf O O O O Hf Hf O O O O O O O O O O Hf O O O O O Hf Hf Hf Hf O Hf O Hf O O O O O Hf O Zr O O W W O O O O O O O Zr W Zr O O Zr O W O O O O O O O", "tags": "1001000010000011101111011111001000101000010000101111001100011000011101012112222121111112122211222211221111112121212121112122212122112222121212211111111111111111111111111111", "positions_angstrom": [[0.801, 0.282, 12.963], [1.394, 6.51, 7.436], [8.62, 4.161, 5.179], [9.457, 7.591, 10.717], [8.257, 10.079, 8.719], [5.277, 7.773, 5.651], [3.845, 8.242, 6.219], [9.301, 0.424, 6.617], [5.291, 8.264, 10.176], [4.896, 7.31, 8.929], [1.675, 0.043, 8.805], [8.517, 4.153, 8.307], [9.757, 8.275, 7.35], [2.667, 0.768, 7.768], [8.597, 10.284, 10.297], [5.042, 2.665, 13.971], [7.155, 9.928, 11.06], [6.628, 7.547, 6.505], [4.208, 5.98, 9.501], [2.073, 0.264, 11.961], [4.054, 1.964, 9.891], [5.151, 8.851, 17.802], [4.367, 3.67, 6.222], [6.624, 8.38, 11.077], [8.945, 1.115, 11.095], [9.72, 7.041, 12.214], [7.066, 3.87, 10.686], [1.472, 7.355, 13.317], [2.022, 5.938, 6.054], [6.277, 7.185, 8.072], [4.873, 9.06, 14.47], [3.202, 4.806, 6.087], [3.911, 0.792, 6.757], [8.727, 9.536, 7.268], [6.436, 2.754, 9.638], [3.847, 7.892, 7.823], [6.45, 8.774, 14.059], [3.892, 2.138, 5.799], [4.679, 3.568, 7.811], [0.535, 7.675, 8.157], [0.061, 2.708, 6.348], [7.649, 3.197, 12.006], [7.195, 4.681, 5.849], [7.486, 8.92, 6.437], [1.434, 8.998, 8.401], [0.747, 5.16, 5.337], [7.834, 7.46, 10.495], [3.81, 9.864, 5.976], [10.422, 7.016, 9.545], [4.585, 4.146, 14.363], [5.701, 7.402, 18.107], [2.552, 1.816, 12.074], [7.202, 4.192, 7.387], [10.064, 4.243, 5.999], [5.938, 4.953, 11.125], [4.386, 5.389, 11.005], [5.148, 2.332, 8.74], [7.341, 6.294, 5.788], [0.371, 0.977, 8.603], [3.758, 2.562, 11.355], [1.94, 0.02, 10.373], [2.702, 7.331, 5.464], [9.688, 4.899, 7.45], [8.979, 2.593, 8.424], [5.714, 4.137, 5.371], [9.732, 9.194, 10.697], [3.408, 4.126, 11.203], [8.202, 4.66, 9.802], [9.943, 1.676, 7.472], [3.984, 6.505, 12.065], [5.21, 1.019, 7.753], [6.244, 8.015, 12.611], [9.967, 0.835, 24.821], [1.628, 6.596, 19.918], [8.61, 0.987, 17.201], [1.217, 3.228, 22.805], [2.97, 4.645, 23.286], [1.217, 1.983, 24.393], [8.223, 7.227, 24.396], [8.117, 3.271, 20.528], [6.469, 4.646, 23.286], [6.243, 5.717, 19.296], [1.875, 3.919, 18.857], [8.261, 8.481, 20.704], [4.237, 6.644, 20.154], [4.061, 10.441, 15.744], [2.851, 4.438, 21.108], [8.229, 8.477, 22.814], [8.395, 6.739, 17.363], [1.219, 5.756, 23.006], [9.97, 9.892, 23.299], [1.221, 8.477, 22.813], [1.364, 2.95, 20.644], [9.807, 7.298, 20.755], [9.973, 8.524, 24.775], [2.969, 8.526, 24.769], [8.218, 1.98, 24.391], [2.967, 3.278, 24.761], [3.045, 6.079, 17.664], [4.101, 5.261, 15.934], [9.968, 3.276, 24.766], [4.718, 0.507, 23.002], [10.03, 9.869, 21.046], [2.173, 9.825, 15.303], [6.351, 4.422, 21.167], [3.051, 1.884, 20.71], [4.888, 8.54, 20.762], [9.887, 0.149, 18.603], [4.72, 5.76, 22.998], [9.729, 9.037, 14.23], [6.466, 3.277, 24.757], [8.62, 1.559, 19.619], [2.967, 9.894, 23.295], [6.861, 0.749, 18.61], [2.974, 6.083, 24.814], [5.215, 9.785, 19.158], [8.221, 0.504, 23.007], [10.014, 3.83, 21.02], [4.128, 1.564, 14.707], [0.069, 9.971, 16.705], [2.968, 0.837, 24.817], [4.619, 4.354, 19.119], [1.216, 0.505, 23.008], [4.716, 3.234, 22.802], [6.468, 9.895, 23.294], [6.2, 1.94, 20.138], [6.47, 6.084, 24.813], [6.523, 9.657, 21.288], [8.224, 3.228, 22.805], [8.221, 5.757, 23.002], [7.784, 2.377, 16.026], [4.672, 3.019, 20.715], [4.717, 1.983, 24.387], [4.722, 7.23, 24.392], [9.969, 6.082, 24.818], [9.97, 4.643, 23.29], [8.319, 4.27, 16.098], [1.22, 7.228, 24.397], [6.707, 7.187, 20.57], [6.471, 8.526, 24.766], [2.978, 9.175, 21.1], [4.72, 8.482, 22.81], [6.466, 0.837, 24.815], [0.97, 8.41, 20.713], [2.824, 3.735, 16.512], [0.182, 0.374, 14.818], [0.806, 2.026, 16.126], [5.044, 2.367, 12.358], [10.311, 7.387, 14.013], [7.733, 6.042, 15.965], [7.176, 10.171, 13.83], [6.594, 2.354, 14.368], [9.067, 6.124, 14.56], [3.155, 1.168, 17.372], [3.478, 6.813, 15.047], [8.199, 9.54, 18.956], [3.601, 8.866, 17.258], [1.552, 8.597, 16.884], [1.947, 2.45, 17.415], [7.847, 1.363, 12.776], [7.787, 4.538, 19.062], [0.92, 9.096, 18.803], [3.445, 7.871, 13.315], [3.102, 9.637, 12.463], [2.944, 5.566, 19.376], [6.308, 2.13, 17.283], [5.844, 9.962, 16.817], [0.569, 7.28, 15.756], [0.829, 1.722, 18.907], [7.013, 7.626, 15.08], [9.087, 1.575, 14.378], [6.034, 5.442, 16.488]]}, "structure_after_r2SCAN": {"cell_angstrom": [10.5, 10.5, 30.0], "elements": "O O O Si O O Si O O Si Si Si O O Si Si O Si O Si O Si Si Si O O Si O Si O O O Si Si O O Si O O Si O O Si O O O O O O O O O O Si O Si Si O O Si O O O O O O O O Si O O O O O O O Hf Hf Hf Hf Hf Hf O Hf O Hf O O O O Hf O Hf O O O Hf O O Hf O O O O O O Hf Hf O O O O Hf Hf O O O O O O O O O O Hf O O O O O Hf Hf Hf Hf O Hf O Hf O O O O O Hf O Zr O O W W O O O O O O O Zr W Zr O O Zr O W O O O O O O O", "tags": "1001000010000011101111011111001000101000010000101111001100011000011101012112222121111112122211222211221111112121212121112122212122112222121212211111111111111111111111111111", "positions_angstrom": [[0.909, 0.218, 12.973], [1.394, 6.51, 7.436], [8.62, 4.161, 5.179], [9.502, 7.594, 10.752], [8.257, 10.079, 8.719], [5.277, 7.773, 5.651], [3.845, 8.242, 6.219], [9.301, 0.424, 6.617], [5.313, 8.267, 10.171], [4.896, 7.31, 8.929], [1.675, 0.043, 8.805], [8.517, 4.153, 8.307], [9.757, 8.275, 7.35], [2.667, 0.768, 7.768], [8.624, 10.285, 10.282], [5.152, 2.706, 13.944], [7.182, 9.943, 11.049], [6.628, 7.547, 6.505], [4.23, 5.969, 9.483], [2.162, 0.273, 11.95], [4.063, 1.97, 9.893], [5.306, 8.936, 17.82], [4.367, 3.67, 6.222], [6.63, 8.405, 11.092], [9.013, 1.119, 11.058], [9.884, 7.065, 12.229], [7.072, 3.868, 10.676], [1.662, 7.602, 13.293], [2.022, 5.938, 6.054], [6.277, 7.185, 8.072], [5.01, 9.193, 14.53], [3.202, 4.806, 6.087], [3.911, 0.792, 6.757], [8.727, 9.536, 7.268], [6.442, 2.753, 9.63], [3.847, 7.892, 7.823], [6.551, 8.843, 14.072], [3.892, 2.138, 5.799], [4.679, 3.568, 7.811], [0.535, 7.675, 8.157], [0.061, 2.708, 6.348], [7.68, 3.194, 11.986], [7.195, 4.681, 5.849], [7.486, 8.92, 6.437], [1.434, 8.998, 8.401], [0.747, 5.16, 5.337], [7.86, 7.449, 10.622], [3.81, 9.864, 5.976], [10.415, 7.015, 9.54], [4.791, 4.213, 14.336], [5.876, 7.5, 18.148], [2.553, 1.848, 12.058], [7.202, 4.192, 7.387], [10.064, 4.243, 5.999], [5.949, 4.945, 11.128], [4.401, 5.391, 10.992], [5.148, 2.332, 8.74], [7.341, 6.294, 5.788], [0.371, 0.977, 8.603], [3.77, 2.584, 11.35], [1.963, 0.005, 10.372], [2.702, 7.331, 5.464], [9.688, 4.899, 7.45], [8.979, 2.593, 8.424], [5.714, 4.137, 5.371], [9.749, 9.198, 10.692], [3.412, 4.141, 11.191], [8.204, 4.669, 9.796], [9.943, 1.676, 7.472], [4.003, 6.52, 12.029], [5.21, 1.019, 7.753], [6.143, 8.111, 12.628], [10.12, 0.878, 24.829], [1.821, 6.746, 19.831], [8.738, 1.07, 17.172], [1.371, 3.271, 22.813], [3.123, 4.688, 23.294], [1.37, 2.026, 24.401], [8.376, 7.27, 24.404], [8.268, 3.351, 20.528], [6.622, 4.689, 23.293], [6.397, 5.787, 19.312], [2.033, 4.022, 18.843], [8.428, 8.561, 20.713], [4.407, 6.699, 20.175], [4.19, 10.565, 15.803], [2.989, 4.535, 21.1], [8.382, 8.52, 22.821], [8.589, 6.811, 17.302], [1.372, 5.799, 23.014], [10.123, 9.934, 23.307], [1.374, 8.52, 22.82], [1.506, 3.037, 20.632], [9.983, 7.386, 20.713], [10.126, 8.567, 24.783], [3.122, 8.568, 24.777], [8.372, 2.023, 24.399], [3.12, 3.321, 24.769], [3.276, 6.147, 17.648], [4.268, 5.333, 15.886], [10.121, 3.319, 24.774], [4.871, 0.55, 23.01], [10.175, 9.935, 21.1], [2.314, 9.951, 15.383], [6.499, 4.484, 21.169], [3.186, 1.984, 20.728], [5.054, 8.607, 20.765], [10.027, 0.252, 18.557], [4.874, 5.803, 23.006], [9.85, 9.067, 14.258], [6.619, 3.32, 24.765], [8.765, 1.662, 19.59], [3.12, 9.937, 23.303], [7.002, 0.837, 18.598], [3.127, 6.126, 24.822], [5.362, 9.872, 19.174], [8.374, 0.546, 23.014], [10.158, 3.91, 21.04], [4.212, 1.661, 14.726], [0.157, 9.979, 16.681], [3.121, 0.88, 24.825], [4.776, 4.423, 19.123], [1.37, 0.548, 23.016], [4.869, 3.276, 22.81], [6.621, 9.937, 23.302], [6.336, 2.017, 20.127], [6.623, 6.126, 24.821], [6.678, 9.723, 21.294], [8.378, 3.271, 22.812], [8.374, 5.799, 23.01], [7.902, 2.431, 15.983], [4.82, 3.094, 20.718], [4.87, 2.026, 24.395], [4.875, 7.272, 24.4], [10.122, 6.124, 24.826], [10.123, 4.686, 23.298], [8.43, 4.319, 16.072], [1.374, 7.271, 24.405], [6.883, 7.252, 20.583], [6.624, 8.568, 24.774], [3.144, 9.245, 21.12], [4.873, 8.525, 22.818], [6.619, 0.88, 24.823], [1.132, 8.517, 20.711], [2.933, 3.838, 16.454], [0.317, 0.418, 14.832], [0.938, 2.072, 16.136], [5.063, 2.403, 12.341], [10.517, 7.463, 14.01], [7.901, 6.104, 15.924], [7.36, 10.176, 13.783], [6.695, 2.323, 14.334], [9.27, 6.181, 14.575], [3.316, 1.311, 17.416], [3.702, 6.885, 14.976], [8.367, 9.641, 18.969], [3.754, 8.947, 17.288], [1.701, 8.677, 16.914], [2.084, 2.569, 17.401], [7.998, 1.382, 12.765], [7.946, 4.623, 19.069], [1.077, 9.26, 18.817], [3.679, 7.97, 13.262], [3.307, 9.752, 12.43], [3.111, 5.648, 19.359], [6.436, 2.203, 17.258], [5.999, 10.049, 16.839], [0.799, 7.343, 15.739], [0.959, 1.841, 18.898], [7.155, 7.667, 15.019], [9.23, 1.631, 14.376], [6.18, 5.558, 16.483]]}, "run_times": ["melt and quench of 2 cells with the learned potential PET-MAD, 64 runs (172 atoms): 2,809 to 6,011 s each on 4 vCPUs (AMD EPYC, Intel Xeon).", "r²SCAN relaxation, 128 runs (172 atoms): 131 to 934 s each on 16 vCPUs (AMD EPYC, Intel Xeon).", "HSE06 single point, 4 runs (172 atoms): 763 to 1,164 s each on 16 vCPUs (Intel Xeon)."]}